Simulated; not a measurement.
{"formula": "ScTi2", "space_group": "Cmcm", "property": "plasma frequency and Fermi velocity", "method": {"name": "r²SCAN", "program": "The DFT code and BoltzTraP2 26.3.1", "known_error": "In our tests on 28 metals, its plasma frequencies missed the measured ones by 13% in the median and were mostly too high, most of all in the magnets Fe and FeSn, at 1.7 and 2.6 times the measured."}, "notes": ["BoltzTraP2 interpolated the bands from 637 irreducible k-points. The sums over the Fermi surface are at 300 K, without spin–orbit coupling. The plasma frequency is Drude's, unscreened. All electrons are taken to have one mean free path λ, which isn't calculated. Correlations that make electrons heavier are left out.", "These are the figures of the magnetic order that is given, and can change much with that order.", "The remaining notes are on the crystal's structure and ground state.", "r²SCAN can give a metal moments that are too large, or that the real one lacks, and can choose the wrong order."], "caution": "The crystal's structure or ground state is in some doubt; see the notes after the results.", "structure": {"cell": {"a": 3.053, "b": 15.958, "c": 4.869}, "sites": [["Sc", "4c", 0, 0.0589, 0.25], ["Ti", "4c", 0, 0.3776, 0.25], ["Ti", "4c", 0, 0.7276, 0.25]], "relaxed_in": "r²SCAN", "starting_structure": "a calculated one from the Open Quantum Materials Database"}, "values": {"plasma_frequency_eV": 1.07, "rms_fermi_velocity_1e5_m_per_s": 1.55, "resistivity_times_mean_free_path_1e-16_ohm_m2": 73.2, "lowest_plasma_frequency_eV": 1.03, "highest_plasma_frequency_eV": 1.11, "resistivity_times_mean_free_path_along_best_axis_1e-16_ohm_m2": 66.8, "resistivity_times_mean_free_path_along_worst_axis_1e-16_ohm_m2": 81.4}, "ground_state": {"method": "r²SCAN", "program": "dft", "energy_above_hull_meV_per_atom": 60, "magnetic_order": "antiferromagnetic"}, "notes_on_the_results": {"notes": ["The plasma frequency is 1.11 eV along a, 1.06 along c and 1.03 along b, with a root mean square of 1.07. On their own k-mesh, these sums have 0.36 states per eV and atom at the Fermi level.", "The resistivity times λ is 66.8 × 10⁻¹⁶ Ω m² along a, 72.8 along c and 81.4 along b, with a harmonic mean of 73.2.", "The remaining notes are on the crystal's structure and ground state.", "In its magnetic order, a distortion strains the crystal by up to 0.3% and shifts atoms by up to 0.04 Å, which is averaged out in the structure that is given."]}, "run_times": {"this_property": ["r²SCAN single point with band energies, 5 runs (12 atoms, 480 k-points, spin-polarised): from 37 s (bands at 95 k-points) to 61 s (bands at 637 k-points) on 16 vCPUs (AMD EPYC), summing to 4.2 min.", "BoltzTraP2, band interpolation and Boltzmann transport, 3 runs (12 atoms, 24 bands): from 5 s (95 irreducible k-points) to 8 s (637 irreducible k-points) on 4 vCPUs (Intel Xeon), summing to 19 s.", "Together these used 68 vCPU-minutes."]}}